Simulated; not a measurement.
{"step": "CCCCC* → CCC* + C2*", "face": "IrSi(011)", "about": "Part of a survey of atoms and small clusters of C, B, Si and P, some with N or O, which a precursor or co-reactant might leave in the thermal atomic layer deposition of IrSi on itself. The slab was cut from the crystal at rev-vdW-DF2's lattice (a = 5.556, b = 3.295, c = 6.265 Å), and is 7.4 Å thick, with its lowest 50% of atoms held and Si outermost. In rev-vdW-DF2 it had the lowest surface energy, by only 1 to 3%, of 38 endings of 9 low-index faces that aren't polar, each in its smallest cell, at chemical potentials midway between those of the film's equilibria with its two neighbouring solids. In rev-vdW-DF2's tests of this slab with Cl, CO and an adatom, a finer k-mesh than the energies' moved an energy of adsorption by up to 0.03 eV (1.6%), and more held layers by 0.07 eV (4.1%), where the percentages are of those energies' mean size.", "method": "Plane-wave PAW DFT in our DFT code. rev-vdW-DF2 made the structures and vibrations, from starts that learned potentials proposed, and r²SCAN+rVV10, optB88-vdW and RPBE are single points on those structures. optB88-vdW is close kin to rev-vdW-DF2, so their agreement shows little, and RPBE has no dispersion, so it binds large fragments too weakly. A star marks what is adsorbed. Each fragment is alone in its cell on a clean face, where a film that grows is crowded and rough. Energies are electronic, with no zero-point energy unless they say so. The slab is Ir48Si48, with its lowest 48 atoms held, in a cell of 1.57 nm² by 22.5 Å, with a dipole correction. Its k-mesh is 2×2 shifted for structures and 2×2 shifted for energies, which are extrapolated from a Gaussian smearing of 0.2 eV. Each energy had a search for lower electronic states. rev-vdW-DF2's also tested for a magnet, and the other methods have spin only where it found one. Wavenumbers are with the slab held still, so by the reduced mass the stretch of a bond to one of its atoms is too low, by up to about half where that atom is much the lighter. Reactants and products are each at their lowest found, and apart, from runs that aren't among those timed here. Atoms count as bonded within 1.22 times the sum of their covalent radii plus 0.1 Å, and hollows of different stacking aren't told apart.", "search": "The learned potential PET-MAD began 18 scans and 40 guesses with the bonds half made, and refined the lowest, which it also tried at 24 other places. Another learned potential climbed from 32 copies of the lowest tops. DFT tried 4 of the lowest paths, and a lower one may exist. Moves between sites and conformers are taken to be faster than the step. One calculator jumped between all these structures, which is the likely cause of any warning on its trajectory's energy.", "known_errors": ["Against 15 barriers of small molecules on Ru, Rh, Ir and NiAl, derived from measurements (three are those of functionals that match molecular beams, one of them RPBE), the mean absolute error was 0.41 eV (46% of the mean size) in rev-vdW-DF2, 0.50 (55%) in r²SCAN+rVV10, 0.35 (39%) in optB88-vdW and 0.16 (18%) in RPBE. On average rev-vdW-DF2 put the 7 from the gas 0.56 eV (77%) too low, the 5 splittings on the surface 0.29 eV (31%) too low and the 3 recombinations 0.28 eV (22%) too high. In rev-vdW-DF2, 29 differences between them of over 0.2 eV (0.87 on average) were 58% off, and 86% had the right sign. So rev-vdW-DF2 missed our pass mark (0.2 eV and 25%, with differences under 50% off and 85% right in sign). RPBE met it. Trends between faces are barely tested. No measured case had a halogen, a precursor or a large ligand, or was on Mo or a silicide.", "No measured case had B, Si, P, a bare cluster or a C–C scission, and the error in an energy of formation grows with each atom.", "A random 162 steps were searched again on PET-MAD alone, about three times as hard and from another seed. In rev-vdW-DF2 its top was over 0.1 eV lower (about 14% of a typical barrier) in 24, and that much higher in 11. Only 10 of the lower ones were converged saddles that lead to the products, and those were at most 0.5 eV lower.", "As a test of the program alone, VASP made r²SCAN+rVV10 single points on the same structures for 1099 steps of smaller fragments without spin. Its barriers differed from our DFT code's by a mean 0.004 eV (0.6% of their mean size), and by at most 0.03."], "outcome": "The top is a saddle that was converged on DFT's forces, with a negative curvature along its mode. DFT relaxations from its two sides gave the structures before and after it. Those could stop at 0.05 eV/Å, so either may be a shelf and no true minimum.", "top_above_the_reactants_eV": {"rev-vdW-DF2": 1.33, "r²SCAN+rVV10": 1.54, "optB88-vdW": 1.47, "RPBE": 1.47, "range": "0.21 eV, 14% of their mean size (0.21 eV without RPBE)"}, "reaction_energy_eV": {"rev-vdW-DF2": 0.43, "r²SCAN+rVV10": 0.56, "optB88-vdW": 0.46, "RPBE": 0.49, "range": "0.13 eV, 27% of their mean size (0.13 eV without RPBE)", "signs": "agree"}, "rates": {"about": "By transition-state theory, at kT/h over the highest in free energy of the top and the two sides, with no tunnelling, diffusion or count of equivalent paths. Where two fragments meet, a constant is per site, and is to be multiplied by both coverages. The adsorbate's atoms vibrate harmonically on a rigid slab, with imaginary modes and those under 50 cm⁻¹ raised to that, which understates the entropy of what is loosely bound.", "°C": [200, 300, 400], "forward": {"rev-vdW-DF2_zero_point_change_to_the_top_eV": -0.06, "rev-vdW-DF2_prefactor_over_the_top_at_300_°C_per_s": "1.8e+12", "log10_rate_constant_per_s": {"rev-vdW-DF2": [-1.2, 1.2, 2.8], "r²SCAN+rVV10": [-3.4, -0.7, 1.3], "optB88-vdW": [-2.7, -0.1, 1.7], "RPBE": [-2.7, -0.1, 1.8], "range": [2.2, 1.9, 1.5], "range_without_RPBE": [2.2, 1.9, 1.5]}}, "backward": {"rev-vdW-DF2_zero_point_change_to_the_top_eV": -0.03, "rev-vdW-DF2_prefactor_over_the_top_at_300_°C_per_s": "4.3e+12", "log10_rate_constant_per_s": {"rev-vdW-DF2": [3.4, 5.0, 6.1], "r²SCAN+rVV10": [2.6, 4.4, 5.6], "optB88-vdW": [2.2, 4.1, 5.3], "RPBE": [2.5, 4.3, 5.6], "range": [1.2, 0.9, 0.8], "range_without_RPBE": [1.2, 0.9, 0.8]}}}, "in_rev-vdW-DF2": {"apart": {"CCCCC*": "C to 1 Ir and 1 Si (×2); C to 1 Ir (×2); C to 1 Si", "C2*": "C to 2 Ir; C to 1 Ir and 1 Si", "CCC*": "C to 2 Ir and 1 Si; C to 1 Ir; C to 1 Ir and 1 Si"}, "along_the_path": {"before": {"eV_against_the_top_on_the_structures_mesh": -0.61, "parting_C2–C3_Å": 1.49, "bonded": "C to 2 Ir; C to 1 Ir and 1 Si (×3); C to 1 Ir"}, "top": {"eV_against_the_top_on_the_structures_mesh": 0.0, "parting_C2–C3_Å": 2.07, "bonded": "C to 2 Ir; C to 1 Ir and 1 Si (×3); C to 1 Ir"}, "after": {"eV_against_the_top_on_the_structures_mesh": -0.75, "parting_C2–C3_Å": 3.11, "bonded": "C to 2 Ir; C to 1 Ir and 1 Si (×2); C to 2 Ir and 1 Si"}}, "at_the_top": {"bonds_to_the_slab_Å": {"C1–Ir(s)": [1.88, 2.33], "C2–Si(s)": [1.96], "C2–Ir(s)": [2.25], "C3–Si(s)": [1.9], "C3–Ir(s)": [2.23], "C4–Ir(s)": [2.18], "C5–Si(s)": [1.87], "C5–Ir(s)": [2.12]}, "own_bonds_Å": {"C1–C2": 1.33, "C3–C4": 1.39, "C4–C5": 1.35}, "bader_charge_e": -2.56, "bader_charges_e": {"C1": -0.3, "C2": -0.63, "C3": -0.67, "C4": -0.2, "C5": -0.77}, "work_function_eV": {"clean": 4.95, "with_it": 5.06}, "d_band_centre_of_the_bonded_atoms_when_clean_eV": -2.11, "largest_move_of_a_slab_atom_Å": 0.35, "wavenumbers_cm-1": "425i 266 336 372 376 411 443 460 465 517 553 598 1047 1441 1479", "structure_Å": "C1 0.00 0.00 0.83; C2 -1.08 0.66 1.22; C3 -2.45 -0.89 1.05; C4 -2.00 -2.20 0.99; C5 -0.99 -3.11 1.00; Ir(s) 1.03 -0.86 -0.50; Ir(s) -1.62 -0.05 -0.85; Si(s) -1.44 2.32 0.22; Si(s) -3.98 -0.08 0.26; Ir(s) -3.27 -2.48 -0.76; Ir(s) -1.32 -4.39 -0.66; Si(s) 0.75 -3.21 0.32"}}, "run_times": ["a search for a fragment's poses with the learned potential PET-MAD (101 atoms): 718 s on 16 vCPUs (Intel Xeon).", "a search for a step's saddles with the learned potential PET-MAD (101 atoms): 740 s on 16 vCPUs (Intel Xeon).", "rev-vdW-DF2 search for a saddle and its ends in our DFT code, with the learned potential PET-MAD choosing the steps, 2 runs (101 atoms): 434 to 1,055 s each on 16 vCPUs (AMD EPYC).", "rev-vdW-DF2 relaxation of a slab in our DFT code (96 atoms): 55 s on 16 vCPUs (AMD EPYC).", "rev-vdW-DF2 single point on a slab in our DFT code, with a search for lower electronic states, 3 runs (96 to 101 atoms): 24 to 269 s each on 16 vCPUs (AMD EPYC).", "r²SCAN+rVV10 single point on a slab in our DFT code, with a search for lower electronic states, 2 runs (96 to 101 atoms): 126 to 282 s each on 16 vCPUs (AMD EPYC, Intel Xeon).", "optB88-vdW single point on a slab in our DFT code, with a search for lower electronic states, 2 runs (96 to 101 atoms): 24 to 117 s each on 16 vCPUs (AMD EPYC, Intel Xeon).", "RPBE single point on a slab in our DFT code, with a search for lower electronic states, 2 runs (96 to 101 atoms): 22 to 39 s each on 16 vCPUs (AMD EPYC, Intel Xeon).", "searches for saddles and their ends with a learned potential, and not DFT (101 atoms): 17 s on one shared H100.", "rev-vdW-DF2 force constants of an adsorbate by finite differences in our DFT code (101 atoms): 2,265 s on 16 vCPUs (Intel Xeon)."]}